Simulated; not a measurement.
{"formula": "ScCu6Au6", "space_group": "Immm", "property": "electric field gradients and quadrupole couplings", "method": {"name": "r²SCAN", "program": "dft", "known_error": "These runs use's own PAW data, which differ from the ground state's."}, "notes": ["The gradients are for atoms at rest. Vzz is the tensor's principal value of largest size. A coupling is the size of eQVzz/h, for the isotope's tabulated quadrupole moment Q (Stone, IAEA, INDC(NDS)-0833, 2021). A site's number counts its element's sites in the structure's order.", "Spin–orbit coupling is left out, which can move the gradients at and beside Au. In our tests it moved some heavy elements' by next to nothing, and Bi's in Bi₂Se₃ by over half.", "At Sc, Cu1 and Cu2, a coarser mesh of k-points may change the gradient by up to a quarter, or by 0.04 × 10²¹ V/m² where it is small."], "values": {"sites": {"Sc": {"Vzz_1e21_V_per_m2": 1.42, "asymmetry": 0.13, "isotope": "45Sc", "quadrupole_coupling_size_MHz": 7.58, "highest_NQR_line_MHz": 1.62}, "Cu1": {"Vzz_1e21_V_per_m2": -1.0, "asymmetry": 0.07, "isotope": "63Cu", "quadrupole_coupling_size_MHz": 5.34, "highest_NQR_line_MHz": 2.67}, "Cu2": {"Vzz_1e21_V_per_m2": 1.58, "asymmetry": 0.71, "isotope": "63Cu", "quadrupole_coupling_size_MHz": 8.43, "highest_NQR_line_MHz": 4.56}, "Au1": {"Vzz_1e21_V_per_m2": -13.9, "asymmetry": 0.53, "Vzz_axis": "along c", "isotope": "197Au", "quadrupole_coupling_size_MHz": 184, "highest_NQR_line_MHz": 96.3}, "Au2": {"Vzz_1e21_V_per_m2": -15.7, "asymmetry": 0.01, "Vzz_axis": "along c", "isotope": "197Au", "quadrupole_coupling_size_MHz": 208, "highest_NQR_line_MHz": 104}, "Au3": {"Vzz_1e21_V_per_m2": 17.5, "asymmetry": 0.06, "Vzz_axis": "along c (towards a neighbouring Sc)", "isotope": "197Au", "quadrupole_coupling_size_MHz": 231, "highest_NQR_line_MHz": 116}}}, "structure": {"cell": {"a": 5.063, "b": 8.817, "c": 8.857}, "sites": [["Sc", "2a", 0, 0, 0], ["Cu", "4j", 0.5, 0, 0.2431], ["Cu", "8k", 0.25, 0.25, 0.25], ["Au", "4g", 0, 0.3359, 0], ["Au", "4h", 0, 0.3272, 0.5], ["Au", "4i", 0, 0, 0.3315]], "relaxed_in": "r²SCAN", "starting_structure": "a calculated one from the Alexandria database"}, "ground_state": {"method": "r²SCAN", "program": "dft", "energy_above_hull_meV_per_atom": 35, "magnetic_order": "none"}, "notes_on_the_results": {"notes": ["By Löwdin's projections in the DFT code, Au1's d orbitals hold 9.75 electrons, and dxy + dx²−y² − (dxz + dyz)/2 − dz² is +0.02, with z along the axis of Vzz; Au2's d orbitals hold 9.72 electrons, and dxy + dx²−y² − (dxz + dyz)/2 − dz² is 0.00, with z along the axis of Vzz; Au3's d orbitals hold 9.76 electrons, and dxy + dx²−y² − (dxz + dyz)/2 − dz² is +0.01, with z along the axis of Vzz. These counts move charge from anions to cations, so they compare only between sites with like neighbours, and to about 0.03 electron. A positive imbalance makes Vzz more positive, but uneven p orbitals, which aren't counted, often outweigh it.", "The gradient at Au1, Au2 and Au3 is less sure than the known error says. Those of linear gold(I) were 11 to 38% too small, and those of square-planar gold(III) up to 1.9 mm/s off, most of all where the measured one is near zero."]}, "run_times": {"this_property": ["r²SCAN single point with electric field gradients (13 atoms, 1,215 k-points): 2.0 min on 4 vCPUs (Intel Xeon).", "r²SCAN single point with electric field gradients on a coarser k-mesh as a check (13 atoms, 500 k-points): 91 s on 4 vCPUs (Intel Xeon).", "r²SCAN single point (13 atoms, 500 k-points): 16 s on 16 vCPUs (AMD EPYC).", "Together these used 18 vCPU-minutes."]}}